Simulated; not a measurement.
{"formula": "BaCO3", "space_group": "Pnma", "property": "orbital make-up of the electronic states", "method": {"name": "r²SCAN, with Löwdin's projections of the states", "program": "our DFT code", "known_error": "In our tests on 61 crystals, our DFT code and VASP agreed within 0.05 eV on a centre and 1 point on a share nine times in ten, but another choice of orbitals often changes a share by 10 to 60% of itself, and typically moves a centre by 0.1 eV, or by 0.3 for an early metal's d and 0.7 for a metal's p."}, "notes": ["Our DFT code projects the states on free atoms' orbitals, made orthogonal by Löwdin's method, and our own script averages over energy, so counts and shares are approximate.", "A shell's centre is the mean energy of the middle 80% of its filled states, over all its element's atoms, and its marks are the means around their 10% and 90% points. Its count includes its share of the bonds, so a formally empty shell has one too.", "What a shell has below the lowest energy that is counted, as in the 2s bands of N, O and F, is left out, so its count can be short.", "Energies are from the valence-band top, and states are counted down to −12 eV, or −17 for Ba 5p. A shell may have gaps between its marks, so its centre is a mean and needn't be a level. Weight in a distant band can pull a mark far out, and the centre too.", "The shares of the highest filled and the lowest empty state are means over any states that are degenerate with them. Those within 0.3 eV can differ, since a flatter band nearby can outweigh that state.", "The rest of the states lies in shells that aren't named, such as most elements' outer s, or in no orbital, as between the atoms. Most metals' empty p shells aren't projected on, so their neighbours' counts and shares take in part of that weight.", "The empty d shell of Ba is projected on for the shares, and not for the counts.", "The d shell of Ba is wide enough to take in part of the neighbours' states, so its weight in the filled states can be too high.", "These states are calculated without spin–orbit coupling, which would split Ba 5p.", "The remaining notes are on the crystal's structure and ground state.", "The gap in r²SCAN is typically 20 to 30% too narrow, by our tests."], "structure": {"cell": {"a": 6.4, "b": 5.333, "c": 8.942}, "sites": [["Ba", "4c", 0.2456, 0.25, 0.0838], ["C", "4c", 0.0824, 0.25, 0.7438], ["O", "4c", 0.0896, 0.25, 0.5998], ["O", "8d", 0.0824, 0.0406, 0.8161]], "relaxed_in": "r²SCAN", "starting_structure": "a measured one from the Crystallography Open Database"}, "values": {"filled_shells": {"Ba 5p": {"electrons_per_atom": 6.0, "centre_eV": -10.46, "lower_mark_eV": -10.7, "upper_mark_eV": -9.0}, "C 2p": {"electrons_per_atom": 1.4, "centre_eV": -5.64, "lower_mark_eV": -6.2, "upper_mark_eV": -5.0}, "O 2p": {"electrons_per_atom": 4.9, "centre_eV": -2.83, "lower_mark_eV": -6.7, "upper_mark_eV": -0.6}}, "shares_within_0.3_eV_of_the_valence_band_top_percent": {"O 2p": 96, "Ba 5d": 3, "the rest": 1}, "shares_within_0.3_eV_of_the_conduction_band_bottom_percent": {"Ba 5d": 53, "C 2p": 32, "O 2p": 10, "the rest": 5}, "shares_of_the_highest_filled_state_percent": {"O 2p": 97, "Ba 5d": 2, "the rest": 1}, "shares_of_the_lowest_empty_state_percent": {"Ba 5d": 55, "C 2p": 33, "O 2p": 8, "the rest": 5}}, "ground_state": {"method": "r²SCAN", "program": "our DFT code", "energy_above_hull_meV_per_atom": 0, "magnetic_order": "none"}, "notes_on_the_results": {"notes": ["The highest energy at which Ba 5p holds most of the states is −10.22 eV, and the next band begins 2.30 eV above that."]}, "run_times": {"this_property": ["Our DFT code, r²SCAN single point with density of states, 2 runs (20 atoms, 60 k-points, 693-point k-mesh for the density of states): 16 to 31 s each on 16 vCPUs (AMD EPYC).", "Of these, the runs added for the analysis of the shells used 4.3 vCPU-minutes.", "Of these, the runs added for the analysis of the band edges used 8.3 vCPU-minutes."]}}